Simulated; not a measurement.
{"formula": "Rb4TlI5", "space_group": "Immm", "property": "refractive index and optical absorption", "method": {"name": "r²SCAN with spin–orbit coupling, by independent particles, with the shift that would give HSE06's gap without the coupling, and without excitons, local fields or phonons", "program": "dft", "known_error": "In our tests it missed 15 measured gaps of compounds of Tl, Pb or Bi by 0.4 eV on average, mostly too low, and eight refractive indices were 4% too high."}, "notes": ["Each transition is smeared by 0.1 eV, which limits how well an onset is placed.", "In our tests on five halides of Tl or Pb, HSE06's gap with the coupling was 0.4 to 1.0 eV narrower than the measured one.", "The remaining notes are on the crystal's structure and ground state.", "Without spin–orbit coupling, the gap in r²SCAN+rVV10 of a halide of Tl or Pb is typically about 10% too narrow.", "With spin–orbit coupling a gap in r²SCAN+rVV10 is usually too narrow, so it needn't be nearer the real one than the gap without."], "structure": {"cell": {"a": 5.112, "b": 7.228, "c": 25.582}, "sites": [["Rb", "4i", 0, 0, 0.1974], ["Rb", "4i", 0, 0, 0.4007], ["Tl", "2a", 0, 0, 0], ["I", "2d", 0.5, 0, 0.5], ["I", "4j", 0.5, 0, 0.0951], ["I", "4j", 0.5, 0, 0.299]], "relaxed_in": "r²SCAN+rVV10", "starting_structure": "a calculated one from the Alexandria database"}, "values": {"refractive_index_at_long_wavelengths": 1.83, "electronic_permittivity": 3.36, "refractive_index_at_589_nm": 1.9, "refractive_index_at_589_nm_by_polarisation": {"along a": 1.9, "along b": 1.92, "along c": 1.89}, "birefringence_at_long_wavelengths": 0.019, "birefringence_at_589_nm": 0.036, "abbe_number": 15, "onset_of_direct_absorption_at_1_per_μm_eV": 3.6, "onset_above_band_gap_eV": 0.04, "onset_of_direct_absorption_at_10_per_μm_eV": 3.68, "direct_absorption_at_589_nm_per_μm": 0, "efficiency_of_an_ideal_solar_cell_0.5_μm_thick_by_direct_absorption_percent": 0.9}, "ground_state": {"method": "r²SCAN+rVV10", "program": "dft", "energy_above_hull_meV_per_atom": 7, "magnetic_order": "none"}, "notes_on_the_results": {"notes": ["Every transition is moved up by 0.35 eV, which without the coupling would make the least direct gap 4.17 eV, as in HSE06. The coupling narrows r²SCAN's least direct gap by 0.57 eV, to 3.25 eV, which the shift makes 3.60 eV. It narrows r²SCAN's band gap by 0.57 eV, and the same change turns the 4.13 eV in HSE06 into 3.56 eV.", "All polarisations reach 1 per μm together, at 3.60 eV.", "Up to 11 eV, the mean ε₂, smoothed by 0.1 eV, has peaks of 1.3 at 3.8 eV, 2.1 at 4.5 eV, 4.0 at 7.0 eV and 3.9 at 8.3 eV.", "Without the coupling, by the same functional and shift, absorption would reach 1 per μm at 4.17 eV, which is 0.04 eV above its band gap of 4.13 eV; the spread between polarisations would be 0.56 eV; the index at 589 nm would be 1.88; the Abbe number would be 18.9; a film's efficiency would be 0.0%."]}, "run_times": {"this_property": ["r²SCAN single point, 2 runs (10 atoms): 14 s (25 k-points) and 24 s (80 k-points) on 4 vCPUs (Intel Xeon).", "r²SCAN single point with band energies, 2 runs (10 atoms, 25 k-points): 25 s (bands at 28 k-points) and 33 s (bands at 38 k-points) on 4 vCPUs (Intel Xeon).", "HSE06 single point with band energies (10 atoms, 15 k-points, bands at 6 k-points): 46 s on 16 vCPUs (Intel Xeon).", "r²SCAN+SOC single point with band energies (10 atoms, 25 k-points, with a search for the band edges over many further k-points): 37 s on 16 vCPUs (Intel Xeon).", "r²SCAN+SOC single point with independent-particle optics (10 atoms, 48 k-points, 1,296-point k-mesh for the optics, 288 bands): 18 min on 16 vCPUs (Intel Xeon).", "r²SCAN single point with independent-particle optics (10 atoms, 48 k-points, 1,296-point k-mesh for the optics, 144 bands): 98 s on 16 vCPUs (Intel Xeon).", "r²SCAN single point with independent-particle optics (10 atoms, 40 k-points, 20-point k-mesh for the optics, 144 bands, k·p interpolation between the k-points): 1.9 min on 4 vCPUs (Intel Xeon).", "Together these used 5.7 vCPU-hours."]}}